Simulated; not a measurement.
{"formula": "SrAgIn4", "space_group": "Cmcm", "property": "electric field gradients and quadrupole couplings", "method": {"name": "r²SCAN", "program": "dft", "known_error": "In our tests on 74 crystals, 83 quadrupole couplings of various elements lay typically 10% from the measured ones, and within 25% four times in five, though small ones can be far off."}, "notes": ["The gradients are for atoms at rest. Vzz is the tensor's principal value of largest size. A coupling is the size of eQVzz/h, for the isotope's tabulated quadrupole moment Q (Stone, IAEA, INDC(NDS)-0833, 2021). A site's number counts its element's sites in the structure's order.", "Spin–orbit coupling is left out, which can move the gradients at and beside In. In our tests it moved some heavy elements' by next to nothing, and Bi's in Bi₂Se₃ by over half."], "caution": "Some of these results are doubtful; see the notes after them.", "values": {"sites": {"Sr": {"Vzz_1e21_V_per_m2": 2.53, "asymmetry": 0.02, "isotope": "87Sr", "quadrupole_coupling_size_MHz": 18.6, "highest_NQR_line_MHz": 3.11}, "Ag": {"Vzz_1e21_V_per_m2": 0.49, "asymmetry": 0.29}, "In1": {"Vzz_1e21_V_per_m2": -6.69, "asymmetry": 0.97, "Vzz_axis": "at 16° to its shortest bond (to In)", "isotope": "115In", "quadrupole_coupling_size_MHz": 125, "highest_NQR_line_MHz": 19.2}, "In2": {"Vzz_1e21_V_per_m2": -8.09, "asymmetry": 0.12, "Vzz_axis": "along b (towards a neighbouring Ag)", "isotope": "115In", "quadrupole_coupling_size_MHz": 151, "highest_NQR_line_MHz": 25.1}, "In3": {"Vzz_1e21_V_per_m2": -8.04, "asymmetry": 0.41, "Vzz_axis": "towards a neighbouring In", "isotope": "115In", "quadrupole_coupling_size_MHz": 150, "highest_NQR_line_MHz": 24.7}}}, "structure": {"cell": {"a": 4.666, "b": 17.394, "c": 7.658}, "sites": [["Sr", "4c", 0, 0.3764, 0.25], ["Ag", "4c", 0, 0.7272, 0.25], ["In", "4a", 0, 0, 0], ["In", "4c", 0, 0.566, 0.25], ["In", "8f", 0, 0.179, 0.0526]], "relaxed_in": "r²SCAN", "starting_structure": "a calculated one from the Alexandria database"}, "ground_state": {"method": "r²SCAN", "program": "dft", "energy_above_hull_meV_per_atom": 6, "magnetic_order": "none"}, "notes_on_the_results": {"notes": ["By Löwdin's projections, In1's p orbital along the axis of Vzz holds 0.70 electrons, and the two across it 0.60 each on average; In2's p orbital along the axis of Vzz holds 0.74 electrons, and the two across it 0.59 each on average; In3's p orbital along the axis of Vzz holds 0.80 electrons, and the two across it 0.69 each on average. These counts move charge from anions to cations, so they compare only between sites with like neighbours, and to about 0.03 electron. In our tests an imbalance of under 0.2 electron followed the gradient poorly.", "At Sr and Ag, a coarser mesh of k-points may change the gradient by up to a quarter, or by 0.04 × 10²¹ V/m² where it is small.", "Where the asymmetry is near 1, Vzz's sign and axis say little."]}, "run_times": {"this_property": ["r²SCAN single point with electric field gradients, 2 runs (12 atoms): 14 s (360 k-points) and 20 s (648 k-points) on 16 vCPUs (AMD EPYC).", "r²SCAN single point (12 atoms, 360 k-points): 20 s on 16 vCPUs (AMD EPYC).", "Together these used 14 vCPU-minutes."]}}